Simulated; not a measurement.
{"formula": "Ba(PF6)F", "space_group": "P-1", "property": "Seebeck coefficient against doping and temperature", "of": {"carriers": "electrons"}, "method": {"name": "Boltzmann equation at a constant relaxation time, on HSE06's bands with spin–orbit coupling, as our own script fitted them to its levels and r²SCAN's", "program": "The DFT code and BoltzTraP2 26.3.1", "known_error": "In our only tests with gaps over 1 eV in r²SCAN, on three oxides and TiCoSb, whose gaps reach 2.2 eV, it fell short of all 14 measured coefficients, typically by a third."}, "notes": ["BoltzTraP2 interpolated the bands from 291 k-points that symmetry leaves distinct, and misses further points near the edges by about 1 meV.", "Each mass is that of one parabolic band with as many electrons and the same conductivity or Seebeck coefficient.", "The values without an axis are for grains of all orientations side by side. In so low a symmetry the axes are the conductivity's principal ones, which are found anew at each doping and temperature.", "While one sign of carrier conducts, the coefficient depends on how the relaxation time changes with energy, and not on its length. The second set of values has scattering in proportion to the density of states, which in doped crystals missed measurements by more, nearly always falling short, and sometimes had the wrong sign.", "The highest power factor is sought among the dopings of 10¹⁷ to 10²¹ per cm³ that give the coefficient the carriers' own sign, and leave the Fermi level within 0.5 eV of the gap.", "Doping only moves the Fermi level in the static crystal's bands, which is crude at 10²¹ per cm³. Phonon drag and polarons are left out, and whether the crystal can be so doped or so heated isn't calculated.", "The remaining notes are on the crystal's structure and ground state.", "The gap of a halide in r²SCAN is typically 25 to 35% too narrow, by our tests."], "caution": "Some of these results are doubtful; see the notes after them.", "structure": {"cell": {"a": 4.705, "b": 7.306, "c": 7.516, "alpha": 106.23, "beta": 102.12, "gamma": 90.3}, "sites": [["Ba", "2i", 0.1691, 0.3317, 0.2772], ["P", "2i", 0.3576, 0.1907, 0.7951], ["F", "2i", 0.1096, 0.0691, 0.8459], ["F", "2i", 0.1492, 0.1808, 0.5941], ["F", "2i", 0.2149, 0.386, 0.8942], ["F", "2i", 0.2837, 0.5905, 0.5946], ["F", "2i", 0.3951, 0.6865, 0.2478], ["F", "2i", 0.4367, 0.7954, 0.9973], ["F", "2i", 0.5048, 0.0045, 0.2964]], "relaxed_in": "r²SCAN", "starting_structure": "a guess, made by putting other elements into another crystal's structure, and relaxing or resizing it with learned potentials"}, "values": {"net_doping_per_cm3": [1e+18, 1e+19, 1e+20, 1e+21], "seebeck_coefficient_microvolt_per_K": {"300 K": [-427, -235, -81, null], "600 K": [-518, -321, -142, null], "900 K": [-571, -374, -186, null]}, "seebeck_coefficient_with_scattering_by_density_of_states_microvolt_per_K": {"300 K": [-377, -190, -54, null], "600 K": [-468, -273, -103, null], "900 K": [-520, -323, -140, null]}, "seebeck_coefficient_by_axis_microvolt_per_K": {"best conducting": {"300 K": [-428, -235, -82, null], "600 K": [-519, -323, -144, null], "900 K": [-573, -376, -188, null]}, "second": {"300 K": [-427, -234, -81, null], "600 K": [-518, -321, -142, null], "900 K": [-571, -374, -187, null]}, "third": {"300 K": [-426, -234, -80, null], "600 K": [-516, -320, -140, null], "900 K": [-568, -371, -183, null]}}, "conductivity_over_relaxation_time_1e18_per_ohm_m_s": {"300 K": [0.047, 0.47, 4.5, null], "600 K": [0.045, 0.45, 4.4, null], "900 K": [0.044, 0.44, 4.3, null]}, "conductivity_over_relaxation_time_by_axis_1e18_per_ohm_m_s": {"best conducting": {"300 K": [0.057, 0.57, 5.5, null], "600 K": [0.056, 0.56, 5.4, null], "900 K": [0.054, 0.54, 5.3, null]}, "second": {"300 K": [0.043, 0.43, 4.1, null], "600 K": [0.042, 0.42, 4.0, null], "900 K": [0.04, 0.4, 3.9, null]}, "third": {"300 K": [0.04, 0.4, 3.8, null], "600 K": [0.039, 0.39, 3.7, null], "900 K": [0.037, 0.37, 3.6, null]}}, "fermi_level_above_the_conduction_band_bottom_eV": {"300 K": [-0.06, 0.0, 0.12, null], "600 K": [-0.18, -0.06, 0.11, null], "900 K": [-0.32, -0.14, 0.08, null]}, "conductivity_mass_in_electron_masses": {"300 K": [0.6, 0.6, 0.63, null], "600 K": [0.62, 0.62, 0.64, null], "900 K": [0.64, 0.64, 0.66, null]}, "seebeck_mass_in_electron_masses": {"300 K": [0.6, 0.6, 0.61, null], "600 K": [0.6, 0.6, 0.61, null], "900 K": [0.61, 0.61, 0.61, null]}, "highest_power_factor_over_relaxation_time_1e10_W_per_m_K2_s": {"300 K": 3.2, "600 K": 8.9, "900 K": 16}, "doping_at_that_power_factor_per_cm3": {"300 K": 4e+19, "600 K": 1e+20, "900 K": 2e+20}, "seebeck_coefficient_at_that_power_factor_microvolt_per_K": {"300 K": -130, "600 K": -135, "900 K": -140}, "gap_of_these_bands_eV": 8.68}, "ground_state": {"method": "r²SCAN", "program": "dft", "energy_above_hull_meV_per_atom": 0, "magnetic_order": "none"}, "notes_on_the_results": {"notes": ["The bands are r²SCAN's, corrected by a fit to HSE06's own levels at 40 k-points. Near the edges the fit misses a point that is left out of it by about 1 meV, on average.", "The bands have a gap of 8.68 eV, against a gap of 7.38 eV in r²SCAN with spin–orbit coupling.", "Within 0.3 eV of their bottom, the conduction bands have minima at Γ (one valley).", "A null Seebeck coefficient at one doping is where the Fermi level would lie over 0.5 eV beyond the gap, which wasn't calculated."]}, "run_times": {"this_property": ["r²SCAN+SOC single point with band energies, 6 runs (18 atoms, 45 k-points): from 9 s (bands at 10 k-points) to 67 s (bands at 85 k-points) on 16 vCPUs, summing to 3.3 min.", "Gaussian-process model of a hybrid's correction to the bands, 3 runs: 2 s each on 4 vCPUs, summing to 6 s.", "HSE06+SOC single point with band energies, 2 runs (18 atoms, 16 k-points, light settings): 91 s (bands at 18 k-points) and 1.9 min (bands at 12 k-points) on 16 vCPUs (Intel Xeon).", "BoltzTraP2, band interpolation and Boltzmann transport (18 atoms, 8 bands, 291 irreducible k-points): 5 s on 4 vCPUs (AMD EPYC).", "BoltzTraP2, band interpolation and search for valleys (18 atoms, 8 bands, 291 irreducible k-points): 4 s on 4 vCPUs (AMD EPYC).", "Together these used 1.8 vCPU-hours."]}}